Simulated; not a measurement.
{"formula": "Ag2AuZn5", "space_group": "I4/mmm", "property": "relaxed structure and formation energy", "method": {"name": "r²SCAN", "program": "dft", "known_error": "On alloys and other crystals with few anions or none in our tests, it missed measured formation enthalpies by 0.05 eV per atom and volumes by 1.5% on average. Its competing phases and elements may have used any of our builds. Put on one zero, their energies agreed within 0.13 meV per atom in nine of ten, but about one magnetic run in fifty ended in another state."}, "notes": ["A learned potential took the relaxation's first steps, and DFT finished it. No distortion of lower symmetry was looked for, except any that an order of spins or orbitals brings, so the crystal may be unstable against one.", "The values with spin–orbit coupling rest on a further run, with no atom moved. All the others leave it out.", "The hull is built from a list of measured and predicted phases of these elements, in the same method. Most of those were relaxed by a learned potential and then loosely by DFT, which in a few left the potential's cell as it was.", "In our tests the cohesive energies of 22 transition metals missed by 0.4 eV per atom on average, and a compound carries its elements' errors in proportion.", "The states at the Fermi level are averaged over about 0.1 eV.", "A label such as Zn1 counts that element's sites, in the structure's order.", "The formation energy is relative to fcc Ag, fcc Au and hcp Zn.", "Our list of phases has no other structure of this formula, so none was compared."], "structure": {"cell": {"a": 4.088, "c": 14.54}, "sites": [["Ag", "4e", 0, 0, 0.2519], ["Au", "2a", 0, 0, 0], ["Zn", "2b", 0, 0, 0.5], ["Zn", "8g", 0, 0.5, 0.1215]], "relaxed_in": "r²SCAN", "before_relaxation": {"source": "a calculated one from the Alexandria database", "space_group": "I4/mmm", "cell": {"a": 4.067, "c": 15.347}, "sites": [["Ag", "4e", 0, 0, 0.2519], ["Au", "2a", 0, 0, 0], ["Zn", "2b", 0, 0, 0.5], ["Zn", "8g", 0, 0.5, 0.1227]]}}, "values": {"formation_energy_eV_per_atom": -0.087, "energy_above_hull_meV_per_atom": 28, "cohesive_energy_eV_per_atom": 2.15, "band_gap_eV": 0.0, "states_at_fermi_level_per_eV_per_atom": 0.23, "unenhanced_sommerfeld_coefficient_mJ_per_K2_per_mol_of_atoms": 0.54, "density_g_per_cm3": 10.11, "volume_Å3_per_atom": 15.19, "magnetic_order": "none", "formation_energy_with_spin_orbit_eV_per_atom": -0.092, "band_gap_with_spin_orbit_eV": 0.0, "states_at_fermi_level_with_spin_orbit_per_eV_per_atom": 0.23, "dimensions_of_bonding": 3, "is_polar": false, "nearest_neighbours_Å": {"Au–Zn": 2.7, "Zn–Zn": 2.7, "Ag–Zn": 2.75}, "neighbours": {"Ag": "8 Zn (4 at 2.75 and 4 at 2.79 Å) and 4 Ag at 2.89 Å [cuboctahedron]", "Au": "12 Zn (8 at 2.70 and 4 at 2.89 Å) [cuboctahedron]", "Zn1": "8 Zn at 2.70 Å and 4 Au at 2.89 Å [cuboctahedron]", "Zn2": "2 Au at 2.70 Å, 6 Zn (2 at 2.70 and 4 at 2.89 Å) and 4 Ag (2 at 2.75 and 2 at 2.79 Å) [cuboctahedron]"}, "shortest_distances_of_other_pairs_Å": {"Ag–Au": 3.66}, "lowest_mixture_of_other_formulas": [{"formula": "AuZn3", "space_group": "Pm-3n", "share_of_atoms": 0.5, "formation_energy_eV_per_atom": -0.18, "structure_is_from": "the Materials Project"}, {"formula": "Ag6Zn7", "space_group": "R-3m", "share_of_atoms": 0.406, "formation_energy_eV_per_atom": -0.052, "structure_is_from": "Alexandria"}, {"formula": "Ag2Zn", "space_group": "P-62m", "share_of_atoms": 0.094, "formation_energy_eV_per_atom": -0.038, "structure_is_from": "Alexandria"}], "energy_above_that_mixture_meV_per_atom": 28}, "notes_on_the_results": {"notes": ["The relaxed crystal is itself among the listed phases, one from Alexandria.", "No lower state came from starting with parallel spins."]}, "run_times": {"relaxation_and_ground_state": ["The learned potential PET-MAD, first guess at the structure, which DFT may not use (8 atoms): 10 s on 4 vCPUs (Intel Xeon).", "r²SCAN single point, 5 runs (8 atoms): from 4 s (288 k-points, light settings) to 14 s (800 k-points) on 4 vCPUs (AMD EPYC), summing to 46 s.", "r²SCAN relaxation (8 atoms, 400 k-points, 4 steps): 17 s on 4 vCPUs (AMD EPYC).", "r²SCAN single point with band energies (8 atoms, 400 k-points, bands at 172 k-points): 18 s on 4 vCPUs (AMD EPYC).", "r²SCAN single point with density of states (8 atoms, 147 k-points, 1,176-point k-mesh for the density of states): 8 s on 4 vCPUs (AMD EPYC).", "r²SCAN+SOC single point with density of states (8 atoms, 147 k-points, 1,176-point k-mesh for the density of states): 15 s on 16 vCPUs (AMD EPYC).", "Together these used 11 vCPU-minutes."]}}